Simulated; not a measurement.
{"material": "amorphous Ta₇₈Y₂₂ oxide", "nominal_atomic_percent": {"O": 69.51, "Ta": 23.78, "Y": 6.71}, "how_its_cells_were_made": "The learned potential PET-MAD-S 1.6 cooled 6 melts of about 98 atoms (starting temperature 4200 to 4400 K) at 93 to 97 K/ps, with its pressure corrected to DFT's, to 45% of their starting temperature, and then to 300 K in a few ps. VASP, in r²SCAN+rVV10 without spin, then relaxed each glass's atoms and volume at 0 K. Springs kept the hot anions from pairing. So fast a quench leaves more disorder than a real glass has, and the composition may really crystallise or unmix.", "cell": "Number 5 of 6. One cell's values scatter about the glass's.", "atoms_in_the_cell": {"O": 68, "Ta": 23, "Y": 7}, "structure": {"method": "A learned potential's quench, last relaxed in r²SCAN+rVV10 by our DFT code.", "cubic_cell_side_angstrom": 10.912, "positions_angstrom": {"O": [[5.61, 8.78, 2.7], [1.48, 1.43, 3.7], [3.48, 7.67, 1.74], [8.91, 2.82, 0.41], [4.05, 6.65, 3.92], [2.88, 9.38, 3.95], [10.32, 0.82, 7.28], [0.92, 3.74, 9.57], [1.14, 7.72, 2.06], [2.15, 7.96, 6.6], [5.47, 2.04, 6.96], [7.07, 6.22, 5.63], [1.93, 7.01, 9.4], [8.76, 10.68, 4.15], [1.41, 3.59, 5.83], [8.82, 5.21, 3.58], [1.71, 10.45, 8.51], [4.83, 10.88, 5.06], [2.44, 4.31, 3.4], [10.17, 3.44, 7.66], [5.45, 2.71, 1.23], [10.69, 8.92, 7.04], [4.78, 9.55, 10.65], [2.27, 9.28, 10.88], [8.27, 8.06, 10.01], [7.96, 2.29, 8.39], [7.78, 2.71, 3.14], [2.72, 3.03, 1.12], [9.59, 7.61, 5.21], [10.2, 6.12, 10.77], [2.33, 0.45, 5.98], [6.4, 6.31, 3.3], [3.52, 1.02, 10.35], [10.66, 8.66, 0.06], [4.72, 4.33, 6.24], [2.49, 2.49, 8.18], [7.74, 5.22, 9.45], [7.1, 9.82, 7.91], [4.59, 6.93, 6.35], [3.5, 0.01, 2.12], [7.85, 4.92, 1.2], [7.14, 8.8, 4.69], [1.24, 6.57, 4.37], [4.27, 5.33, 1.76], [10.86, 4.3, 2.77], [5.4, 4.06, 3.82], [9.22, 0.01, 9.78], [4.94, 3.6, 9.29], [9.28, 10.39, 1.88], [3.98, 8.75, 8.3], [4.72, 0.16, 8.29], [7.58, 3.49, 5.77], [10.13, 2.55, 5.07], [2.86, 5.0, 7.79], [0.82, 10.29, 2.21], [4.86, 6.51, 9.05], [6.45, 0.38, 2.92], [4.06, 2.02, 3.69], [8.37, 7.89, 2.5], [1.74, 5.64, 1.03], [6.37, 6.98, 0.41], [0.79, 1.32, 10.72], [10.29, 2.0, 2.63], [7.2, 9.78, 0.84], [0.34, 5.86, 7.12], [7.7, 0.86, 6.28], [0.16, 10.33, 4.95], [6.48, 1.11, 9.99]], "Ta": [[0.92, 7.1, 0.08], [8.28, 6.23, 10.8], [9.04, 9.61, 0.07], [0.53, 7.31, 5.98], [5.4, 5.59, 5.05], [10.49, 0.25, 3.3], [0.79, 10.59, 6.86], [4.17, 3.5, 2.36], [2.41, 9.39, 1.83], [7.52, 9.76, 2.87], [2.34, 6.21, 2.78], [3.39, 10.22, 9.41], [9.02, 3.61, 2.25], [5.32, 7.05, 1.95], [6.52, 0.74, 8.11], [0.75, 3.15, 4.01], [1.06, 4.12, 7.62], [3.18, 0.37, 4.26], [8.83, 2.47, 6.52], [2.17, 2.41, 10.38], [8.22, 6.81, 4.1], [4.2, 3.26, 7.7], [3.43, 6.9, 8.01]], "Y": [[6.86, 3.32, 10.42], [6.04, 8.34, 9.43], [6.22, 1.97, 4.61], [9.96, 2.08, 9.59], [8.66, 9.68, 6.15], [5.42, 0.39, 0.93], [4.8, 8.7, 4.93]]}}, "density": {"method": "The volume that VASP's r²SCAN+rVV10 gave after the learned potential's quench.", "known_error": "It was 4% from the measured density (root mean square) in 45 oxide glasses and dense films.", "g_per_cm3": 7.5}, "thermal_conductivity": {"method": "Calculated by the harmonic theory of Allen and Feldman, in r²SCAN+rVV10 without spin, by our plane-wave PAW DFT code. That relaxed the cell's atoms again at its volume, to 0.003 eV/Å, and found its force constants by perturbation theory, at 500 eV and Γ. They were interpolated to 4×4×4 wavevectors, with the long-ranged forces of the Born charges. A mode's diffusivity sums its couplings to the others by the heat flux, and we gave that sum's delta function a Gaussian's standard deviation of 1.1 meV, which is four spacings of the lower half of the modes. The modes have Bose–Einstein statistics, and the structure is frozen at every temperature. Anharmonicity, the long free paths of sound waves, any electrons' heat and a film's interfaces are left out.", "known_error": "It usually reads low, and it failed its check on films. For about 55 bulk oxide glasses at room temperature, it gave a median 0.8 of the measured value, and 0.65 to 1.1 for eight in ten. About a quarter of those were measured as diffusivities, which we multiplied by our own heat capacities. For 19 oxide and nitride films the median was 0.8 too, but that range was 0.5 to 1.6, and it predicted the changes between one laboratory's films no better than assuming none. In–Zn and In–Ga–Zn oxides read 0.45 to 0.75, and no oxide of Hf or Zr could be checked. Other temperatures are nearly unchecked, and the cold values can be much lower still, as Si₃N₄'s was at 100 K.", "at_300_k_w_per_m_k": 0.735, "along_x_y_and_z_at_300_k_w_per_m_k": [0.808, 0.72, 0.678], "by_temperature_w_per_m_k": {"100 K": 0.379, "150 K": 0.515, "200 K": 0.613, "250 K": 0.684, "300 K": 0.735, "400 K": 0.801, "500 K": 0.839, "600 K": 0.862}}, "dielectric_response": {"method": "Perturbation theory in r²SCAN+rVV10 by our DFT code, on a shifted 2×2×2 mesh, with the ions' part from the harmonic modes at Γ. One soft mode can dominate that part in a cell.", "known_error": "These weren't themselves checked against measurements. In 356 oxide cells both constants were a median 2% above those of a method in VASP, whose static constant erred by about 25% against measured oxides. That one was 1.6 to 1.8 times too high for five of nine films with much La or Zr, and only 0.4 to 0.6 of the four highest measured constants, those of Nb₂O₅, SrTa₂O₆, LaLuO₃ and a bismuth borate.", "electronic_dielectric_constant": 4.31, "static_dielectric_constant": 18.5, "mean_born_charges_e": {"O": -2.43, "Ta": 5.95, "Y": 4.05}}, "run_times": ["r²SCAN+rVV10 relaxation, perturbation theory with a field and Allen–Feldman sums in our DFT code (98 atoms): 626 s on 16 vCPUs (AMD EPYC)."]}